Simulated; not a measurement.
{"formula": "MgAu8Al2", "space_group": "C2/m", "property": "relaxed structure and formation energy", "method": {"name": "r²SCAN", "program": "our DFT code", "known_error": "On alloys and other crystals with few anions or none in our tests, it missed measured formation enthalpies by 0.05 eV per atom and volumes by 1.5% on average. Its competing phases and elements may have used any of our builds. Put on one zero, their energies agreed within 0.13 meV per atom in nine of ten, but about one magnetic run in fifty ended in another state."}, "notes": ["A learned potential took the relaxation's first steps, and DFT finished it. No distortion of lower symmetry was looked for, except any that an order of spins or orbitals brings, so the crystal may be unstable against one.", "The values with spin–orbit coupling rest on a further run, with no atom moved. All the others leave it out. In our tests on six compounds, our DFT code and VASP differed by 0.01 eV per atom on average in the coupling's effect on the formation energy.", "The hull is built from a list of measured and predicted phases of these elements, in the same method. Most of those were relaxed by a learned potential and then loosely by DFT, which in a few left the potential's cell as it was.", "In our tests the cohesive energies of 22 transition metals missed by 0.4 eV per atom on average, and a compound carries its elements' errors in proportion.", "The states at the Fermi level are averaged over about 0.1 eV.", "A label such as Au1 counts that element's sites, in the structure's order.", "The formation energy is relative to hcp Mg, fcc Au and fcc Al.", "Our list of phases has no other structure of this formula, so none was compared."], "structure": {"cell": {"a": 14.621, "b": 4.074, "c": 6.629, "beta": 109.49}, "sites": [["Mg", "2a", 0, 0, 0], ["Au", "4i", 0.1076, 0, 0.4633], ["Au", "4i", 0.1758, 0, 0.9265], ["Au", "4i", 0.3461, 0, 0.7792], ["Au", "4i", 0.4612, 0, 0.2679], ["Al", "4i", 0.2855, 0, 0.3371]], "relaxed_in": "r²SCAN", "before_relaxation": {"source": "a calculated one from the Alexandria database", "space_group": "C2/m", "cell": {"a": 14.72, "b": 4.128, "c": 6.688, "beta": 109.44}, "sites": [["Mg", "2a", 0, 0, 0], ["Au", "4i", 0.1066, 0, 0.4647], ["Au", "4i", 0.1764, 0, 0.9284], ["Au", "4i", 0.3464, 0, 0.7784], ["Au", "4i", 0.4601, 0, 0.2671], ["Al", "4i", 0.285, 0, 0.3393]]}}, "values": {"formation_energy_eV_per_atom": -0.315, "energy_above_hull_meV_per_atom": 15, "cohesive_energy_eV_per_atom": 3.61, "band_gap_eV": 0.0, "states_at_fermi_level_per_eV_per_atom": 0.21, "unenhanced_sommerfeld_coefficient_mJ_per_K2_per_mol_of_atoms": 0.51, "density_g_per_cm3": 14.76, "volume_Å3_per_atom": 16.92, "magnetic_order": "none", "formation_energy_with_spin_orbit_eV_per_atom": -0.328, "band_gap_with_spin_orbit_eV": 0.0, "states_at_fermi_level_with_spin_orbit_per_eV_per_atom": 0.22, "dimensions_of_bonding": 3, "is_polar": false, "nearest_neighbours_Å": {"Au–Al": 2.64, "Mg–Au": 2.77}, "neighbours": {"Mg": "12 Au at 2.77 to 3.03 Å [cuboctahedron]", "Au1": "3 Al (2 at 2.64 and 1 at 2.99 Å), 9 Au at 2.81 to 3.42 Å and 1 Mg at 2.95 Å", "Au2": "3 Al (1 at 2.66 and 2 at 2.86 Å), 1 Mg at 2.77 Å and 8 Au at 2.85 to 2.96 Å [cuboctahedron]", "Au3": "3 Al (2 at 2.73 and 1 at 2.76 Å), 7 Au at 2.81 to 3.11 Å and 2 Mg at 3.03 Å", "Au4": "1 Al at 2.76 Å, 9 Au at 2.85 to 3.11 Å and 2 Mg at 2.88 Å [cuboctahedron]", "Al": "10 Au at 2.64 to 2.99 Å"}, "shortest_distances_of_other_pairs_Å": {"Al–Al": 3.37}, "lowest_mixture_of_other_formulas": [{"formula": "Au8Al3", "space_group": "R-3c", "share_of_atoms": 0.424, "formation_energy_eV_per_atom": -0.274, "structure_is_from": "the Materials Project"}, {"formula": "Mg3Au10", "space_group": "P6_3/m", "share_of_atoms": 0.394, "formation_energy_eV_per_atom": -0.382, "structure_is_by_analogy": true}, {"formula": "Au7Al4", "space_group": "P2_1/m", "share_of_atoms": 0.182, "formation_energy_eV_per_atom": -0.349, "structure_is_from": "our own calculations"}], "energy_above_that_mixture_meV_per_atom": 15}, "notes_on_the_results": {"notes": ["No lower state came from starting with parallel spins."]}, "run_times": {"relaxation_and_ground_state": ["The learned potential PET-MAD, first guess at the structure, which DFT may not use (11 atoms): 10 s on 4 vCPUs (AMD EPYC).", "Our DFT code, r²SCAN single point, 2 runs (11 atoms): 19 s (200 k-points, light settings) and 25 s (60 k-points, spin-polarised) on 4 vCPUs (AMD EPYC).", "Our DFT code, r²SCAN single point, 3 runs (11 atoms): from 8 s (200 k-points, spin-polarised, light settings) to 10 s (512 k-points) on 16 vCPUs (AMD EPYC), summing to 27 s.", "Our DFT code, r²SCAN relaxation (11 atoms, 192 k-points, 6 steps): 13 s on 16 vCPUs (AMD EPYC).", "Our DFT code, r²SCAN single point with band energies (11 atoms, 240 k-points, bands at 366 k-points): 18 s on 16 vCPUs (AMD EPYC).", "Our DFT code, r²SCAN single point with density of states (11 atoms, 135 k-points, 1,080-point k-mesh for the density of states): 9 s on 16 vCPUs (AMD EPYC).", "Our DFT code, r²SCAN+SOC single point with density of states (11 atoms, 135 k-points, 1,080-point k-mesh for the density of states): 48 s on 16 vCPUs (AMD EPYC).", "Together these used 34 vCPU-minutes."]}}